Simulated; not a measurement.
{"formula": "HfW2O8", "space_group": "P2_13", "property": "point defect", "of": {"defect": "F on O's site", "site": ["O", "4a", 0.4834, 0.4834, 0.4834]}, "method": {"name": "HSE06 supercell at one k-point, with the atoms held where r²SCAN left them after a search in PBEsol, and corrected for its size", "program": "VASP 6.6.1, with our DFT code for the band gap and the permittivities, and pydefect 0.10.1 for the correction"}, "notes": ["Each charge's spin was chosen at a k-point that splits degenerate levels, and in PBEsol unless another came close there, so a higher one may be the true one. Only the nearest neighbours are listed, so longer bonds may be left out.", "The remaining notes are on the crystal's structure and ground state.", "In a wide-gap oxide of Ti, V, Nb, Ta, Mo or W, the gap in r²SCAN is typically 0 to 15% below the measured edge of absorption, by our tests."], "caution": "Some of these results are doubtful; see the notes after them.", "values": {"host_band_gap_eV": 5.44, "stable_charges": [1, 0, -1], "further_charges_may_be_stable": true, "transition_levels": [{"charges": "+1/0", "above_valence_band_eV": 4.01, "below_conduction_band_eV": 1.43}, {"charges": "0/-1", "above_valence_band_eV": 4.75, "below_conduction_band_eV": 0.69}]}, "structure": {"cell": {"a": 9.171}, "sites": [["Hf", "4a", 0.2515, 0.2515, 0.2515], ["W", "4a", 0.5913, 0.5913, 0.5913], ["W", "4a", 0.8509, 0.8509, 0.8509], ["O", "4a", 0.4834, 0.4834, 0.4834], ["O", "4a", 0.7418, 0.7418, 0.7418], ["O", "12b", 0.038, 0.8069, 0.8178], ["O", "12b", 0.0446, 0.3028, 0.188]], "relaxed_in": "r²SCAN", "starting_structure": "a calculated one from the Materials Project"}, "ground_state": {"method": "r²SCAN", "program": "our DFT code", "energy_above_hull_meV_per_atom": 40, "magnetic_order": "none"}, "notes_on_the_results": {"notes": ["Charges from +1 to −1 were calculated, in a supercell of 88 atoms whose images lie 13.0 Å apart. There, at one mean-value k-point, away from Γ, VASP relaxed twelve defect structures with PBEsol, and then, with r²SCAN, the best at each charge that the defect held. A relaxation stops, often at its first step in the second functional, once it is predicted to gain under 4 meV more in the first or 8 meV in the second, and that gain is counted. One that runs out of steps may have up to 50 meV left. The size correction (after Kumagai and Oba) uses a static permittivity of 10.3. Of three sites it is on the one that is lowest at a charge of +1, by 0.60 and 1.21 eV in PBEsol. Its other charges were started only there, and on another site its levels may differ. Of the four sites that O has, only three were calculated.", "VASP then ran HSE06 on three of the defect's structures and on the perfect cell, with the atoms held. Those are the states that were stable in r²SCAN or might become so, and the hybrid hasn't tested any other charge. The valence-band top is the perfect cell's highest level, moved by r²SCAN's step from its k-point to the true top, and the gap of 5.4 eV is HSE06's by our DFT code. These values leave out spin–orbit coupling, which narrows the ground state's gap by 0.07 eV.", "As the Fermi level rises through the gap, the defect's charge goes from +1 to 0, then −1. (+1/0) lies 4.01 eV above the valence-band top and 1.43 eV below the conduction-band bottom. (0/−1) lies 4.75 eV above the valence-band top and 0.69 eV below the conduction-band bottom.", "Counting from the valence-band top, the study from r²SCAN's energies, in the same gap, has (+1/0) at 4.06 eV.", "At a charge of +1, it has 1 W at 1.88 Å, where O had 1 W at 1.71 Å. At a charge of 0, with one unpaired electron and 69% of the atoms' spin on one W, it has 1 W at 1.92 Å, where O had 1 W at 1.71 Å. At a charge of −1, with two unpaired electrons and 79% of the atoms' spin on two W, it has 1 W at 1.95 Å, where O had 1 W at 1.71 Å.", "At a charge of −1 the extra electrons spread widely from each of the search's usual starting structures that settled in PBEsol, whose conduction band lies too low. So three distorted starting structures were relaxed again at a k-point where that band lies 0.13 eV higher. None gave a settled structure with those electrons localised in the gap. A DX centre isn't ruled out.", "In the study in r²SCAN, the last electron at a charge of −1 is bound hardly more deeply, if at all, than one that traps itself in the perfect crystal, which gains 0.66 eV with its self-interaction avoided. So it may belong or pass to the host, and that charge may not be stable. In such a compound of W, HSE06's gap may be too wide as well as too narrow, and the levels' depths err with it."], "on_the_method": {"known_error": "Twenty donors' levels were 0.13 eV from measured ones on average, but the eight deeper than 0.1 eV were 0.3 off and the worst 1.2."}}, "run_times": {"this_property": ["Our DFT code, HSE06 single point with band energies (44 atoms, 2×2×2 k-mesh, bands at 1 k-point): 3.5 min on 16 vCPUs (AMD EPYC).", "Our DFT code, r²SCAN single point with band energies (44 atoms, 32 k-points, bands at 4 k-points): 16 s on 16 vCPUs (AMD EPYC).", "Our DFT code, r²SCAN DFPT Γ-point phonons, permittivity and Born charges with their ground state (44 atoms, 3×3×3 k-mesh, further k-points of its own for the field's response): 4.9 min on 16 vCPUs (AMD EPYC).", "pydefect, finite-size charge corrections, 14 runs: 2 to 4 s each on 4 vCPUs, summing to 35 s.", "Its runs, timed or not, include those on the perfect crystal, and the semilocal search for the defect's structures."]}}